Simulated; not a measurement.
{"formula": "C9H21CuIN3", "space_group": "P-1", "property": "refractive index and optical absorption", "method": {"name": "r²SCAN+rVV10 by independent particles, moved to HSE06's gap, without excitons, local fields, phonons or spin–orbit coupling", "program": "dft", "known_error": "In our tests on three crystals of molecules or rare-gas atoms the refractive index was 6 to 9% too high, partly because their relaxed cells are denser than the measured ones."}, "notes": ["If p, d or f levels of I form a band edge, spin–orbit coupling mixes them, which can brighten a weak or forbidden transition, though not one that parity forbids, and can shrink the spread between polarisations.", "The onsets rest on HSE06's gap, which is too narrow in such crystals, and leave out excitons, which lower a real edge and so take back much of that error, or reverse it. In our two tests, that gap lay 0.3 and 0.4 eV above the measured edge of absorption.", "Coordinates of k are in the reciprocal axes of the conventional cell.", "The remaining notes are on the crystal's structure and ground state.", "r²SCAN binds monovalent Cu in halides too weakly against divalent Cu and the metal, by 0.3 to 0.5 eV for each Cu atom in our tests against measurement. So it makes the real CuCl, CuBr and CuI unstable, and halides with less Cu too stable.", "r²SCAN+rVV10 puts Cu's and Ag's filled d levels too high, so such a compound's gap is typically 0.6 to 1.1 eV too narrow, and can close."], "structure": {"cell": {"a": 8.033, "b": 8.789, "c": 10.485, "alpha": 105.99, "beta": 97.24, "gamma": 112.32}, "sites": [["N", "2i", 0.0259, 0.1697, 0.3045], ["N", "2i", 0.1314, 0.1407, 0.7749], ["N", "2i", 0.2897, 0.9793, 0.8139], ["H", "2i", 0.0056, 0.166, 1.0025], ["H", "2i", 0.0395, 0.6911, 0.0734], ["H", "2i", 0.0231, 0.1423, 0.7153], ["H", "2i", 0.1303, 0.3966, 0.0853], ["H", "2i", 0.1558, 0.0735, 0.5075], ["H", "2i", 0.1997, 0.0408, 0.2713], ["H", "2i", 0.1735, 0.7575, 0.8689], ["H", "2i", 0.2038, 0.4749, 0.8133], ["H", "2i", 0.2747, 0.7235, 0.7287], ["H", "2i", 0.2658, 0.3046, 0.5546], ["H", "2i", 0.327, 0.2955, 0.2006], ["H", "2i", 0.3217, 0.2662, 0.9645], ["H", "2i", 0.3634, 0.4406, 0.3675], ["H", "2i", 0.3634, 0.5711, 0.9772], ["H", "2i", 0.3944, 0.1805, 0.5133], ["H", "2i", 0.4198, 0.4628, 0.8312], ["H", "2i", 0.4203, 0.8526, 0.8968], ["H", "2i", 0.481, 0.0095, 0.6911], ["H", "2i", 0.4924, 0.3155, 0.3412], ["H", "2i", 0.4204, 0.87, 0.13], ["H", "2i", 0.4507, 0.1999, 0.768], ["Cu", "2i", 0.0162, 0.3848, 0.4165], ["C", "2i", 0.0695, 0.2903, 0.9852], ["C", "2i", 0.1235, 0.9783, 0.7588], ["C", "2i", 0.2074, 0.1657, 0.3375], ["C", "2i", 0.2163, 0.2885, 0.9062], ["C", "2i", 0.2588, 0.1813, 0.4869], ["C", "2i", 0.288, 0.8194, 0.8274], ["C", "2i", 0.3072, 0.4597, 0.8805], ["C", "2i", 0.3564, 0.3132, 0.3096], ["C", "2i", 0.4596, 0.0861, 0.7843], ["I", "2i", 0.1731, 0.6884, 0.4024]], "relaxed_in": "r²SCAN+rVV10", "starting_structure": "a measured one from the Crystallography Open Database"}, "values": {"refractive_index_at_long_wavelengths": 1.69, "electronic_permittivity": 2.86, "refractive_index_at_589_nm": 1.72, "refractive_index_at_589_nm_by_polarisation": {"at 14° from c": 1.69, "at 21° from a": 1.7, "at 43° from b": 1.78}, "birefringence_at_long_wavelengths": 0.081, "birefringence_at_589_nm": 0.089, "abbe_number": 34, "onset_of_direct_absorption_at_1_per_μm_eV": 4.74, "onset_above_band_gap_eV": 0.54, "onset_of_direct_absorption_at_10_per_μm_eV": 4.85, "direct_absorption_at_589_nm_per_μm": 0, "efficiency_of_an_ideal_solar_cell_0.5_μm_thick_by_direct_absorption_percent": 0.0}, "ground_state": {"method": "r²SCAN+rVV10", "program": "dft", "energy_above_hull_meV_per_atom": 108, "magnetic_order": "none"}, "notes_on_the_results": {"notes": ["Every transition is moved up by 1.17 eV, which makes the least direct gap 4.23 eV, as in HSE06. The band gap in HSE06 is 4.20 eV, and without phonons nothing is absorbed between the two.", "The transition across r²SCAN+rVV10's least direct gap, at a point near k = (0.2, −0.2, 0.13), is forbidden or nearly so: its Kane energy 2|p|²/m is under 0.01 eV. The first transition at that point whose mean Kane energy is 1 eV or more lies 2.30 eV higher.", "Direct absorption that is under 1 per μm, but can still matter in a thick piece, begins at the least direct gap of 4.23 eV.", "Some polarisation reaches 1 per μm at 4.32 eV, and at 5.32 eV all of them do, a spread of 1.00 eV. The first polarisation lies at 27° from b and the last at 26° from a, 57° apart. In between, the strongest absorption falls back to 0.66 per μm, at 4.64 eV.", "Up to 11 eV, the mean ε₂, smoothed by 0.1 eV, has 5 peaks, of which the lowest in energy and the most prominent are 1.2 at 5.3 eV, 2.0 at 6.5 eV, 2.6 at 8.0 eV and 2.3 at 9.7 eV.", "The remaining notes are on the crystal's structure and ground state.", "Its volume ends 7% smaller than in the measured structure from which it began. The calculation leaves out thermal and zero-point expansion."]}, "run_times": {"this_property": ["HSE06 single point with band energies (70 atoms, 12 k-points, bands at 8 k-points): 44 s on 32 vCPUs (Intel Xeon).", "r²SCAN+rVV10 single point with independent-particle optics (70 atoms, 36 k-points, 268 bands, k·p interpolation between the k-points): 1.9 min on 16 vCPUs (Intel Xeon).", "r²SCAN+rVV10 single point with independent-particle optics (70 atoms, 36 k-points, 1 k-point for the optics, 96 empty bands): 64 s on 16 vCPUs (Intel Xeon).", "Together these used 71 vCPU-minutes."]}}